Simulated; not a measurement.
{"formula": "Ti3V3Au2", "space_group": "Pmm2", "property": "a calculation that gave no result", "of": {"calculation": "the spins' linear response", "settings": {"transition": "Curie", "functional": "r2SCAN"}}, "method": {"name": "the spins' linear response, for the crystal as relaxed in r²SCAN", "program": "dft"}, "notes": ["The remaining notes are on the crystal's structure and ground state.", "r²SCAN can give a metal moments that are too large, or that the real one lacks, and can choose the wrong order.", "r²SCAN's large moments on V made several metals' volumes over 5% too large in our tests."], "caution": "The crystal's structure or ground state is in some doubt; see the notes after the results.", "structure": {"cell": {"a": 4.985, "b": 5.001, "c": 4.987}, "sites": [["Ti", "1a", 0, 0, 0], ["Ti", "2h", 0.5, 0.2492, 0.2608], ["V", "1a", 0, 0, 0.4992], ["V", "2f", 0.2494, 0.5, 0.7463], ["Au", "1b", 0, 0.5, 0.2493], ["Au", "1c", 0.5, 0, 0.7585]], "relaxed_in": "r²SCAN", "starting_structure": "a calculated one from the Open Quantum Materials Database"}, "ground_state": {"method": "r²SCAN", "program": "dft", "energy_above_hull_meV_per_atom": 6, "magnetic_order": "ferrimagnetic", "kind_of_order_is_decided_in_this_method": false}, "notes_on_the_results": {"notes": ["The calculation in r²SCAN gave no ordering temperature. The response couldn't be completed, as happens where a moment dies on the finer mesh or the state is unstable, so there are no values.", "The remaining notes are on the crystal's structure and ground state.", "The magnetic order is undecided, since most of the net moment is that of V spins, alone or in chains or layers, on which the other spins' couplings largely cancel, and no order was obtained that differs only in that these alternate."]}, "run_times": {"this_calculation": ["r²SCAN single point (8 atoms, 128 k-points, spin-polarised, light settings): 25 s on 4 vCPUs (Intel Xeon).", "r²SCAN single point with exchange couplings, stopped by an error (8 atoms, 686 k-points, spin-polarised): 3.6 min on 16 vCPUs (AMD EPYC).", "Together these used 60 vCPU-minutes."]}}